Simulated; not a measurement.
{"formula": "V2Rh2Au", "space_group": "P4/mbm", "property": "magnetic ground state among collinear orders", "method": {"name": "r²SCAN", "program": "dft", "known_error": "On metals of V to Ni other than oxides and halides in our tests, it told rightly whether a magnet has a net moment or is an antiferromagnet in 82 of 96, made strong magnets' net moments 14% too large on average, and gave moments to 13 of 22 that have no magnetic order. Its competing phases and elements may have used any of our builds. Put on one zero, their energies agreed within 0.13 meV per atom in nine of ten, but about one magnetic run in fifty ended in another state."}, "notes": ["The moments are spins alone, and a site's is that within a sphere whose radius is about 0.4 of its atom's shortest bond.", "The values with spin–orbit coupling rest on a further run, with no atom moved and the spins started along c. All the others leave it out.", "Plain r²SCAN's moments in the antiferromagnetic metals that we tested were about right where the measured ones are large, but 1 to 2 μB too high where those are about 2 μB or less. Plain r²SCAN also gives moments, small or large, to many metals that have no magnetic order."], "caution": "Some of these results are doubtful; see the notes after them.", "values": {"magnetic_order": "antiferromagnetic", "kind_of_order_is_decided_in_this_method": true, "net_moment_μB_per_formula_unit": 0.0, "site_moments_μB": {"V": [0.96, -0.96], "Rh": [0.04, -0.04], "Au": [0.03, -0.03, 0.0]}, "with_spin_orbit": {"sizes_of_spin_moments_μB": {"V": 0.94}}, "without_it_on_the_same_k_points": {"sizes_of_spin_moments_μB": {"V": 0.96}}, "list_of_orders": [{"order": "the ground state's order (spins opposed in none of the V–V pairs at 2.77 Å, all at 3.36 Å, half at 3.85 Å and none at 5.44 Å)", "energy_meV_per_magnetic_atom": -11.4}, {"order": "spins opposed in none of the V–V pairs at 2.77 Å, none at 3.36 Å, all at 3.85 Å and none at 5.44 Å", "energy_meV_per_magnetic_atom": -2.1}, {"order": "parallel spins", "energy_meV_per_magnetic_atom": 0}, {"order": "spins opposed in none of the V–V pairs at 2.77 Å, half at 3.36 Å, half at 3.85 Å and half at 5.44 Å", "energy_meV_per_magnetic_atom": 2.2}, {"order": "spins opposed in all of the V–V pairs at 2.77 Å, none at 3.36 Å, all at 3.85 Å and none at 5.44 Å (0.7 μB on V)", "energy_meV_per_magnetic_atom": 16.7}]}, "structure": {"cell": {"a": 7.276, "c": 2.774}, "sites": [["V", "4g", 0.1628, 0.6628, 0], ["Rh", "4h", 0.3671, 0.8671, 0.5], ["Au", "2b", 0, 0, 0.5]], "relaxed_in": "r²SCAN", "starting_structure": "a calculated one from the Alexandria database"}, "ground_state": {"method": "r²SCAN", "program": "dft", "energy_above_hull_meV_per_atom": 81}, "notes_on_the_results": {"notes": ["By their coarse meshes of k-points, the list's energies can be several meV off.", "Spins are parallel out to 2.77 Å, and opposed in all of the V–V pairs at 3.35 Å and in half at 3.85 Å.", "This is the lowest state found from 12 collinear starts. The list's distances and energies, per V, are from rougher runs with fewer k-points, on the structure relaxed from parallel spins. With the two compared states relaxed and with the full k-points, this state lies 12.1 meV per V below parallel spins. The list leaves out further states, from +8.4 up."]}}